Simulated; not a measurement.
{"series": "Ions by the loss of X from Mn(O)X, in the gas", "what_changes": "the ligand X", "about": "These values are gathered from the members' own records, and the series may have further members that aren't given here. A pair of members is compared in the methods that have both. The methods disagree on it if two put it in opposite orders, each by more than any stated margin, and it's otherwise too close to tell if one is within that margin. Signs are counted likewise. A percentage is null where the mean size is within the margin. Agreement between methods doesn't show that they're right.", "quantities": [{"quantity": "the threshold at 0 K of dissociative attachment, with the electron on what is lost, in eV", "methods_and_checks": ["A threshold is the least energy that an electron has to bring for the parts at rest, with no barrier or resonance calculated, and a negative one means that the step gives out energy. Single points in PySCF, in a triple-zeta basis with diffuse functions (quadruple zeta for CCSD(T)), on ωB97X-D3(BJ) structures, with a shared spin–orbit shift and, unless the value is vertical, zero-point energy. A member may never have been made. Each ion has the lowest form that any start reached. Other isomers weren't searched for, and may lie lower. Thresholds of attachment aren't checked against measurements."], "members": [{"member": "e⁻ + MnOF → MnO + F⁻ (X = F)", "note": "In ωB97M-V, MnOF is a mixture of spins (⟨S²⟩ is 6.76, against 6.00 for a pure quintet), and no energy is corrected for that.", "ωB97M-V": 1.6, "PBE0-D3(BJ)": 1.5, "r²SCAN-D4": 1.34, "B2GP-PLYP-D3(BJ)": 1.71, "CCSD(T)": 1.53}, {"member": "e⁻ + MnOCl → MnO + Cl⁻ (X = Cl)", "note": "In ωB97M-V, MnOCl is a mixture of spins (⟨S²⟩ is 6.78, against 6.00 for a pure quintet), and no energy is corrected for that.", "ωB97M-V": 0.29, "PBE0-D3(BJ)": 0.2, "r²SCAN-D4": -0.05, "B2GP-PLYP-D3(BJ)": 0.46, "CCSD(T)": 0.19}, {"member": "e⁻ + MnOBr → MnO + Br⁻ (X = Br)", "note": "In ωB97M-V, MnOBr is a mixture of spins (⟨S²⟩ is 6.79, against 6.00 for a pure quintet), and no energy is corrected for that.", "ωB97M-V": -0.03, "PBE0-D3(BJ)": -0.12, "r²SCAN-D4": -0.38, "B2GP-PLYP-D3(BJ)": 0.16, "CCSD(T)": -0.15}, {"member": "e⁻ + MnO(OH) → MnO + OH⁻ (X = OH, hydroxo)", "note": "In ωB97M-V, MnO(OH) is a mixture of spins (⟨S²⟩ is 6.72, against 6.00 for a pure quintet), and no energy is corrected for that.", "ωB97M-V": 2.04, "PBE0-D3(BJ)": 1.98, "r²SCAN-D4": 1.82, "B2GP-PLYP-D3(BJ)": 2.13, "CCSD(T)": 1.96}], "agreement": {"margin": 0.05, "all methods": {"on_each_member's_sign": {"agree": 2, "disagree": 1, "too_close_to_tell": 1}, "on_each_pair's_order": {"agree": 6, "disagree": 0}}, "PBE0-D3(BJ) against ωB97M-V": {"on_each_member's_sign": {"agree": 3, "disagree": 0, "too_close_to_tell": 1}, "on_each_pair's_order": {"agree": 6, "disagree": 0}, "mean_difference": -0.085, "mean_absolute_difference_as_percent_of_the_mean_size": 8.6, "mean_absolute_difference_in_changes_between_members_as_percent_of_their_mean_size": 1.6}, "r²SCAN-D4 against ωB97M-V": {"on_each_member's_sign": {"agree": 2, "disagree": 0, "too_close_to_tell": 2}, "on_each_pair's_order": {"agree": 6, "disagree": 0}, "mean_difference": -0.292, "mean_absolute_difference_as_percent_of_the_mean_size": 29.5, "mean_absolute_difference_in_changes_between_members_as_percent_of_their_mean_size": 6.2}, "B2GP-PLYP-D3(BJ) against ωB97M-V": {"on_each_member's_sign": {"agree": 3, "disagree": 0, "too_close_to_tell": 1}, "on_each_pair's_order": {"agree": 6, "disagree": 0}, "mean_difference": 0.14, "mean_absolute_difference_as_percent_of_the_mean_size": 14.1, "mean_absolute_difference_in_changes_between_members_as_percent_of_their_mean_size": 4.8}, "CCSD(T) against ωB97M-V": {"on_each_member's_sign": {"agree": 3, "disagree": 0, "too_close_to_tell": 1}, "on_each_pair's_order": {"agree": 6, "disagree": 0}, "mean_difference": -0.0925, "mean_absolute_difference_as_percent_of_the_mean_size": 9.3, "mean_absolute_difference_in_changes_between_members_as_percent_of_their_mean_size": 2.3}}}, {"quantity": "the threshold at 0 K of dissociative ionisation, in eV", "methods_and_checks": ["A threshold is the least energy that an electron has to bring for the parts at rest, with no barrier or resonance calculated, and a negative one means that the step gives out energy. Single points in PySCF, in a triple-zeta basis with diffuse functions (quadruple zeta for CCSD(T)), on ωB97X-D3(BJ) structures, with a shared spin–orbit shift and, unless the value is vertical, zero-point energy. A member may never have been made. Each ion has the lowest form that any start reached. Other isomers weren't searched for, and may lie lower. The check that follows covers only the members that are marked as within it. On 16 measured thresholds of dissociative ionisation (of halomethanes, three hydrides and three carbonyls), ωB97M-V is off by a mean of 0.25 eV (2.1%), which passes the limit of 3% that was set beforehand, as do its trends."], "members": [{"member": "e⁻ + MnOF → MnO⁺ + F + 2 e⁻ (X = F)", "note": "In ωB97M-V, MnOF is a mixture of spins (⟨S²⟩ is 6.76, against 6.00 for a pure quintet), and no energy is corrected for that. In ωB97M-V, MnO⁺ is a mixture of spins (⟨S²⟩ is 6.81, against 6.00 for a pure quintet), and no energy is corrected for that.", "ωB97M-V": 13.42, "PBE0-D3(BJ)": 13.35, "r²SCAN-D4": 13.59, "B2GP-PLYP-D3(BJ)": 13.39, "CCSD(T)": 13.54}, {"member": "e⁻ + MnOCl → MnO⁺ + Cl + 2 e⁻ (X = Cl)", "note": "In ωB97M-V, MnOCl is a mixture of spins (⟨S²⟩ is 6.78, against 6.00 for a pure quintet), and no energy is corrected for that. In ωB97M-V, MnO⁺ is a mixture of spins (⟨S²⟩ is 6.81, against 6.00 for a pure quintet), and no energy is corrected for that.", "ωB97M-V": 12.36, "PBE0-D3(BJ)": 12.35, "r²SCAN-D4": 12.49, "B2GP-PLYP-D3(BJ)": 12.29, "CCSD(T)": 12.38}, {"member": "e⁻ + MnOBr → MnO⁺ + Br + 2 e⁻ (X = Br)", "note": "In ωB97M-V, MnOBr is a mixture of spins (⟨S²⟩ is 6.79, against 6.00 for a pure quintet), and no energy is corrected for that. In ωB97M-V, MnO⁺ is a mixture of spins (⟨S²⟩ is 6.81, against 6.00 for a pure quintet), and no energy is corrected for that.", "ωB97M-V": 11.69, "PBE0-D3(BJ)": 11.77, "r²SCAN-D4": 11.91, "B2GP-PLYP-D3(BJ)": 11.72, "CCSD(T)": 11.77}, {"member": "e⁻ + MnO(OH) → MnO⁺ + OH + 2 e⁻ (X = OH, hydroxo)", "note": "In ωB97M-V, MnO(OH) is a mixture of spins (⟨S²⟩ is 6.72, against 6.00 for a pure quintet), and no energy is corrected for that. In ωB97M-V, MnO⁺ is a mixture of spins (⟨S²⟩ is 6.81, against 6.00 for a pure quintet), and no energy is corrected for that.", "ωB97M-V": 12.23, "PBE0-D3(BJ)": 12.18, "r²SCAN-D4": 12.39, "B2GP-PLYP-D3(BJ)": 12.2, "CCSD(T)": 12.4}], "agreement": {"margin": 0.05, "all methods": {"on_each_member's_sign": {"agree": 4, "disagree": 0}, "on_each_pair's_order": {"agree": 5, "disagree": 0, "too_close_to_tell": 1}}, "PBE0-D3(BJ) against ωB97M-V": {"on_each_member's_sign": {"agree": 4, "disagree": 0}, "on_each_pair's_order": {"agree": 6, "disagree": 0}, "mean_difference": -0.0125, "mean_absolute_difference_as_percent_of_the_mean_size": 0.4, "mean_absolute_difference_in_changes_between_members_as_percent_of_their_mean_size": 9.2}, "r²SCAN-D4 against ωB97M-V": {"on_each_member's_sign": {"agree": 4, "disagree": 0}, "on_each_pair's_order": {"agree": 6, "disagree": 0}, "mean_difference": 0.17, "mean_absolute_difference_as_percent_of_the_mean_size": 1.4, "mean_absolute_difference_in_changes_between_members_as_percent_of_their_mean_size": 5.3}, "B2GP-PLYP-D3(BJ) against ωB97M-V": {"on_each_member's_sign": {"agree": 4, "disagree": 0}, "on_each_pair's_order": {"agree": 6, "disagree": 0}, "mean_difference": -0.025, "mean_absolute_difference_as_percent_of_the_mean_size": 0.3, "mean_absolute_difference_in_changes_between_members_as_percent_of_their_mean_size": 5.6}, "CCSD(T) against ωB97M-V": {"on_each_member's_sign": {"agree": 4, "disagree": 0}, "on_each_pair's_order": {"agree": 5, "disagree": 0, "too_close_to_tell": 1}, "mean_difference": 0.0975, "mean_absolute_difference_as_percent_of_the_mean_size": 0.8, "mean_absolute_difference_in_changes_between_members_as_percent_of_their_mean_size": 9.2}}}, {"quantity": "the threshold at 0 K of dissociative attachment, with the electron on what remains, in eV", "methods_and_checks": ["A threshold is the least energy that an electron has to bring for the parts at rest, with no barrier or resonance calculated, and a negative one means that the step gives out energy. Single points in PySCF, in a triple-zeta basis with diffuse functions (quadruple zeta for CCSD(T)), on ωB97X-D3(BJ) structures, with a shared spin–orbit shift and, unless the value is vertical, zero-point energy. A member may never have been made. Each ion has the lowest form that any start reached. Other isomers weren't searched for, and may lie lower. Thresholds of attachment aren't checked against measurements."], "members": [{"member": "e⁻ + MnOF → MnO⁻ + F (X = F)", "note": "In ωB97M-V, MnOF is a mixture of spins (⟨S²⟩ is 6.76, against 6.00 for a pure quintet), and no energy is corrected for that. In the reference determinant of CCSD(T), MnO⁻ is a mixture of spins (⟨S²⟩ is 6.64, against 6.00 for a pure quintet), which makes CCSD(T) and B2GP-PLYP-D3(BJ) less sure.", "ωB97M-V": 3.45, "PBE0-D3(BJ)": 3.55, "r²SCAN-D4": 3.54, "B2GP-PLYP-D3(BJ)": 3.51, "CCSD(T)": 3.51}, {"member": "e⁻ + MnOCl → MnO⁻ + Cl (X = Cl)", "note": "In ωB97M-V, MnOCl is a mixture of spins (⟨S²⟩ is 6.78, against 6.00 for a pure quintet), and no energy is corrected for that. In the reference determinant of CCSD(T), MnO⁻ is a mixture of spins (⟨S²⟩ is 6.64, against 6.00 for a pure quintet), which makes CCSD(T) and B2GP-PLYP-D3(BJ) less sure.", "ωB97M-V": 2.39, "PBE0-D3(BJ)": 2.55, "r²SCAN-D4": 2.44, "B2GP-PLYP-D3(BJ)": 2.4, "CCSD(T)": 2.35}, {"member": "e⁻ + MnOBr → MnO⁻ + Br (X = Br)", "note": "In ωB97M-V, MnOBr is a mixture of spins (⟨S²⟩ is 6.79, against 6.00 for a pure quintet), and no energy is corrected for that. In the reference determinant of CCSD(T), MnO⁻ is a mixture of spins (⟨S²⟩ is 6.64, against 6.00 for a pure quintet), which makes CCSD(T) and B2GP-PLYP-D3(BJ) less sure.", "ωB97M-V": 1.72, "PBE0-D3(BJ)": 1.97, "r²SCAN-D4": 1.87, "B2GP-PLYP-D3(BJ)": 1.83, "CCSD(T)": 1.74}, {"member": "e⁻ + MnO(OH) → MnO⁻ + OH (X = OH, hydroxo)", "note": "In ωB97M-V, MnO(OH) is a mixture of spins (⟨S²⟩ is 6.72, against 6.00 for a pure quintet), and no energy is corrected for that. In the reference determinant of CCSD(T), MnO⁻ is a mixture of spins (⟨S²⟩ is 6.64, against 6.00 for a pure quintet), which makes CCSD(T) and B2GP-PLYP-D3(BJ) less sure.", "ωB97M-V": 2.27, "PBE0-D3(BJ)": 2.38, "r²SCAN-D4": 2.34, "B2GP-PLYP-D3(BJ)": 2.31, "CCSD(T)": 2.37}], "agreement": {"margin": 0.05, "all methods": {"on_each_member's_sign": {"agree": 4, "disagree": 0}, "on_each_pair's_order": {"agree": 5, "disagree": 0, "too_close_to_tell": 1}}, "PBE0-D3(BJ) against ωB97M-V": {"on_each_member's_sign": {"agree": 4, "disagree": 0}, "on_each_pair's_order": {"agree": 6, "disagree": 0}, "mean_difference": 0.155, "mean_absolute_difference_as_percent_of_the_mean_size": 6.3, "mean_absolute_difference_in_changes_between_members_as_percent_of_their_mean_size": 9.4}, "r²SCAN-D4 against ωB97M-V": {"on_each_member's_sign": {"agree": 4, "disagree": 0}, "on_each_pair's_order": {"agree": 6, "disagree": 0}, "mean_difference": 0.09, "mean_absolute_difference_as_percent_of_the_mean_size": 3.7, "mean_absolute_difference_in_changes_between_members_as_percent_of_their_mean_size": 6.0}, "B2GP-PLYP-D3(BJ) against ωB97M-V": {"on_each_member's_sign": {"agree": 4, "disagree": 0}, "on_each_pair's_order": {"agree": 6, "disagree": 0}, "mean_difference": 0.055, "mean_absolute_difference_as_percent_of_the_mean_size": 2.2, "mean_absolute_difference_in_changes_between_members_as_percent_of_their_mean_size": 6.0}, "CCSD(T) against ωB97M-V": {"on_each_member's_sign": {"agree": 4, "disagree": 0}, "on_each_pair's_order": {"agree": 5, "disagree": 0, "too_close_to_tell": 1}, "mean_difference": 0.035, "mean_absolute_difference_as_percent_of_the_mean_size": 2.2, "mean_absolute_difference_in_changes_between_members_as_percent_of_their_mean_size": 8.7}}}]}